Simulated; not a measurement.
{"formula": "Tl6SeI4", "space_group": "P4/mnc", "property": "relaxed structure and ground state", "method": {"name": "BLYP", "program": "dft", "in_general": "The crystal is relaxed with density functional theory in a plane-wave PAW code, using BLYP, a GGA functional, with spin. DFT starts from a learned potential's guess (PET-MAD or PET-OMat) where that lies near the starting structure, and from the starting structure too where the guess goes far. A few collinear magnetic orders are tried wherever a moment survives, and the relaxation keeps the starting symmetry unless such an order lowers it. All this is at 0 K, for perfectly ordered crystals, without zero-point energy, spin–orbit coupling, a Hubbard U or long-range dispersion forces.", "caveats": ["Spin–orbit coupling, which is left out, may narrow this gap. In our tests on 202 insulators with thallium, pooled over methods from PBE and r²SCAN to hybrids and G₀W₀, it took 0.15 eV off the gap in the median, and up to 1.0."]}, "values": {"volume_Å3_per_atom": 50.74, "density_g_per_cm3": 5.39, "formation_energy_eV_per_atom": -0.692, "band_gap_eV": 1.92, "least_direct_gap_eV": 1.92, "magnetic_order": "none"}, "structure": {"cell": {"a": 10.361, "c": 10.398}, "sites": [["Tl", "4e", 0, 0, 0.2982], ["Tl", "8h", 0.0269, 0.2987, 0], ["Se", "2a", 0, 0, 0], ["I", "8g", 0.2313, 0.7313, 0.25]], "relaxed_in": "BLYP", "starting_structure": "a measured one from the Crystallography Open Database", "before_relaxation": {"space_group": "P4/mnc", "cell": {"a": 9.178, "c": 9.675}, "sites": [["Tl", "4e", 0, 0, 0.3054], ["Tl", "8h", 0.1095, 0.317, 0], ["Se", "2a", 0, 0, 0], ["I", "8g", 0.163, 0.663, 0.25]]}}, "measured": ["Measured at an unlisted temperature: a = 9.178 Å and c = 9.675 Å (Johnsen et al., Journal of the American Chemical Society, 2011; COD 4106340). The relaxed volume is 37.0% larger. In the measured cell, the relaxed fractional coordinates put the farthest atom 0.89 Å from its measured place. One Tl atom's 4 nearest I in the measured crystal lie at a mean of 3.48 Å, and in the relaxed one the same atoms lie at a mean of 3.71 Å. One Tl atom's nearest Se in the measured crystal lies at 2.95 Å, and in the relaxed one those two lie 3.10 Å apart. Either the calculation or the measurement may be at fault, since published coordinates are often much less sure than the cell."], "notes_on_the_results": {"notes": ["Relaxed Tl₆SeI₄: space group P4/mnc, 22 atoms in the primitive cell, 50.74 Å³ per atom, 5.39 g/cm³", "Neighbours: Tl1 has 1 Se at 3.10 Å and 4 I at 3.71 Å. Tl2 has 1 Se at 3.11 Å and 4 I (2 at 3.68 and 2 at 3.74 Å). Se has 6 Tl (2 at 3.10 and 4 at 3.11 Å). I has 6 Tl (2 at 3.68, 2 at 3.71 and 2 at 3.74 Å).", "DFT ends in this structure from a learned potential's guess, which lay near the starting structure.", "Formation energy: −0.692 eV per atom, from hcp Tl (space group P6_3/mmc), trigonal Se (space group P3_121) and solid I₂ (space group Cmce).", "Magnetism: no moments survive from a start with parallel spins.", "Band gap (BLYP): 1.92 eV, direct, at Γ. Spin–orbit coupling, which is left out, may narrow this gap. In our tests on 202 insulators with thallium, pooled over methods from PBE and r²SCAN to hybrids and G₀W₀, it took 0.15 eV off the gap in the median, and up to 1.0."]}, "run_times": {"this_calculation": ["BLYP single point (22 atoms, 3×3×3 k-mesh, spin-polarised): 48 s on 4 vCPUs (AMD EPYC).", "BLYP relaxation, 3 runs (22 atoms): from 9 s (3×3×3 k-mesh, 2 steps) to 30 s (36 k-points, 2 steps) on 16 vCPUs (AMD EPYC), summing to 67 s.", "BLYP single point with band energies (22 atoms, 3×3×3 k-mesh, bands at 30 k-points): 19 s on 16 vCPUs (AMD EPYC).", "BLYP single point with band energies (22 atoms, 3×3×3 k-mesh, bands at 3 k-points): 18 s on 4 vCPUs (AMD EPYC).", "Together these used 27 vCPU-minutes."]}}